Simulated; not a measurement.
{"formula": "FeGeSe", "space_group": "P2_1/c", "property": "electric field gradients and quadrupole couplings", "method": {"name": "r²SCAN", "program": "dft", "known_error": "In our tests on 74 crystals, 83 quadrupole couplings of various elements lay typically 10% from the measured ones, and within 25% four times in five, though small ones can be far off."}, "notes": ["The gradients are for atoms at rest. Vzz is the tensor's principal value of largest size. A coupling is the size of eQVzz/h, for the isotope's tabulated quadrupole moment Q (Stone, IAEA, INDC(NDS)-0833, 2021)."], "caution": "Some of these results are doubtful; see the notes after them.", "values": {"sites": {"Fe": {"Vzz_1e21_V_per_m2": 8.59, "asymmetry": 0.95}, "Ge": {"Vzz_1e21_V_per_m2": -23.6, "asymmetry": 0.1, "Vzz_axis": "at 15° to its shortest bond (to Fe)", "isotope": "73Ge", "quadrupole_coupling_size_MHz": 112, "highest_NQR_line_MHz": 18.6}, "Se": {"Vzz_1e21_V_per_m2": 15.7, "asymmetry": 0.44}}}, "structure": {"cell": {"a": 5.797, "b": 6.03, "c": 6.027, "beta": 118.43}, "sites": [["Fe", "4e", 0.2403, 0.005, 0.4981], ["Ge", "4e", 0.3467, 0.6571, 0.6946], ["Se", "4e", 0.1599, 0.1252, 0.8251]], "relaxed_in": "r²SCAN", "starting_structure": "a calculated one from the Alexandria database"}, "ground_state": {"method": "r²SCAN", "program": "dft", "energy_above_hull_meV_per_atom": 215, "magnetic_order": "none"}, "notes_on_the_results": {"notes": ["Among the atoms of Ge, Vzz lies along 2 different directions.", "By Löwdin's projections, Ge's p orbital along the axis of Vzz holds 1.11 electrons, and the two across it 0.74 each on average. These counts move charge from anions to cations, so they compare only between sites with like neighbours, and to about 0.03 electron. In our tests such counts followed large changes of a gradient, but not always those of about 10%.", "Where the asymmetry is near 1, Vzz's sign and axis say little.", "The remaining notes are on the crystal's structure and ground state.", "At its size, the gap in r²SCAN is typically 20 to 40% too narrow, by our tests, and can be under half the real one."]}, "run_times": {"this_property": ["r²SCAN single point with electric field gradients (12 atoms, 220 k-points): 27 s on 4 vCPUs (AMD EPYC).", "r²SCAN single point (12 atoms, 220 k-points): 38 s on 4 vCPUs (AMD EPYC).", "Together these used 4.3 vCPU-minutes."]}}